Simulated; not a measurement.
{"step": "CCHCHCHCCHCHC* + O* → CCHCHCCCHCHC* + OH*", "face": "Pt(111)", "about": "Part of a network of reactions for the thermal atomic layer deposition of Pt on itself. The slab was cut from the crystal at rev-vdW-DF2's lattice (a = 3.954 Å), and is 6.8 Å thick, with its lowest 50% of atoms held. In rev-vdW-DF2's tests of this slab with Cl, CO and an adatom, a finer k-mesh than the energies' moved an energy of adsorption by up to 0.02 eV (1.5%), a wider cell (where the site was the same) by 0.03 eV (1.7%), and more held layers by 0.04 eV (2.7%), where the percentages are of those energies' mean size.", "method": "Plane-wave PAW DFT in our DFT code. rev-vdW-DF2 made the structures and vibrations, from starts that learned potentials proposed, and r²SCAN+rVV10, optB88-vdW and RPBE are single points on those structures. optB88-vdW is close kin to rev-vdW-DF2, so their agreement shows little, and RPBE has no dispersion, so it binds large fragments too weakly. A star marks what is adsorbed. Each fragment is alone in its cell on a clean face, where a film that grows is crowded and rough. Energies are electronic, with no zero-point energy unless they say so. The slab is Pt76, with its lowest 38 atoms held, in a cell of 1.29 nm² by 25 Å, with a dipole correction. Its k-mesh is 2×2 shifted for structures and 3×3 shifted for energies, which are extrapolated from a Gaussian smearing of 0.2 eV. Each energy had a search for lower electronic states. rev-vdW-DF2's also tested for a magnet, and the other methods have spin only where it found one. Wavenumbers are with the slab held still, so by the reduced mass the stretch of a bond to one of its atoms is too low, by up to about half where that atom is much the lighter. Reactants and products are each at their lowest found, and apart, from runs that aren't among those timed here. Atoms count as bonded within 1.22 times the sum of their covalent radii plus 0.1 Å, and hollows of different stacking aren't told apart.", "search": "The learned potential PET-MAD began 18 scans and 40 guesses with the bonds half made, and refined the lowest, which it also tried at 24 other places. Another learned potential climbed from 32 copies of the lowest tops. DFT tried 3 of the lowest paths, and a lower one may exist. Moves between sites and conformers are taken to be faster than the step. One calculator jumped between all these structures, which is the likely cause of any warning on its trajectory's energy.", "known_errors": ["Against 15 barriers of small molecules on Ru, Rh, Ir and NiAl, derived from measurements (three are those of functionals that match molecular beams, one of them RPBE), the mean absolute error was 0.41 eV (46% of the mean size) in rev-vdW-DF2, 0.50 (55%) in r²SCAN+rVV10, 0.35 (39%) in optB88-vdW and 0.16 (18%) in RPBE. On average rev-vdW-DF2 put the 7 from the gas 0.56 eV (77%) too low, the 5 splittings on the surface 0.29 eV (31%) too low and the 3 recombinations 0.28 eV (22%) too high. In rev-vdW-DF2, 29 differences between them of over 0.2 eV (0.87 on average) were 58% off, and 86% had the right sign. So rev-vdW-DF2 missed our pass mark (0.2 eV and 25%, with differences under 50% off and 85% right in sign). RPBE met it. Trends between faces are barely tested. No measured case had a halogen, a precursor or a large ligand, or was on Mo or a silicide.", "A random 162 steps were searched again on PET-MAD alone, about three times as hard and from another seed. In rev-vdW-DF2 its top was over 0.1 eV lower (about 14% of a typical barrier) in 24, and that much higher in 11. Only 10 of the lower ones were converged saddles that lead to the products, and those were at most 0.5 eV lower.", "As a test of the program alone, VASP made r²SCAN+rVV10 single points on the same structures for 1099 steps of smaller fragments without spin. Its barriers differed from our DFT code's by a mean 0.004 eV (0.6% of their mean size), and by at most 0.03."], "outcome": "The top is a saddle that was converged on DFT's forces, with a negative curvature along its mode. DFT relaxations from its two sides gave the structures before and after it. Those could stop at 0.05 eV/Å, so either may be a shelf and no true minimum.", "top_above_the_reactants_eV": {"rev-vdW-DF2": 1.05, "r²SCAN+rVV10": 1.31, "optB88-vdW": 0.97, "RPBE": 0.76, "range": "0.55 eV, 54% of their mean size (0.34 eV without RPBE)"}, "reaction_energy_eV": {"rev-vdW-DF2": 0.04, "r²SCAN+rVV10": 0.19, "optB88-vdW": -0.07, "RPBE": -0.35, "range": "0.54 eV, 332% of their mean size (0.26 eV without RPBE)", "signs": "differ"}, "rates": {"about": "By transition-state theory, at kT/h over the highest in free energy of the top and the two sides, with no tunnelling, diffusion or count of equivalent paths. Where two fragments meet, a constant is per site, and is to be multiplied by both coverages. The adsorbate's atoms vibrate harmonically on a rigid slab, with imaginary modes and those under 50 cm⁻¹ raised to that, which understates the entropy of what is loosely bound.", "°C": [200, 300, 400], "forward": {"rev-vdW-DF2_zero_point_change_to_the_top_eV": -0.08, "rev-vdW-DF2_prefactor_over_the_top_at_300_°C_per_s": "8.1e+12", "log10_rate_constant_per_s": {"rev-vdW-DF2": [2.6, 4.4, 5.7], "r²SCAN+rVV10": [-0.2, 2.1, 3.7], "optB88-vdW": [3.4, 5.1, 6.3], "RPBE": [5.7, 7.0, 7.9], "range": [5.9, 4.9, 4.2], "range_without_RPBE": [3.6, 3.0, 2.6]}}, "backward": {"rev-vdW-DF2_zero_point_change_to_the_top_eV": -0.09, "rev-vdW-DF2_prefactor_over_the_top_at_300_°C_per_s": "2.3e+12", "log10_rate_constant_per_s": {"rev-vdW-DF2": [2.5, 4.2, 5.4], "r²SCAN+rVV10": [1.3, 3.3, 4.6], "optB88-vdW": [2.3, 4.0, 5.2], "RPBE": [1.4, 3.3, 4.7], "range": [1.2, 0.9, 0.8], "range_without_RPBE": [1.2, 0.9, 0.8]}}}, "in_rev-vdW-DF2": {"apart": {"CCHCHCHCCHCHC*": "C to 3 Pt (×2); C to 2 Pt; C to 1 Pt (×2)", "O*": "O to 3 Pt", "CCHCHCCCHCHC*": "C to 3 Pt (×2); C to 1 Pt (×2)", "OH*": "O to 2 Pt"}, "along_the_path": {"before": {"eV_against_the_top_on_the_structures_mesh": -0.22, "parting_C7–H8_Å": 1.11, "forming_H8–O14_Å": 2.22, "bonded": "C to 3 Pt (×2); C to 1 Pt (×2); O to 3 Pt"}, "top": {"eV_against_the_top_on_the_structures_mesh": 0.0, "parting_C7–H8_Å": 1.19, "forming_H8–O14_Å": 1.52, "bonded": "C to 3 Pt (×2); C to 1 Pt (×2); O to 2 Pt"}, "after": {"eV_against_the_top_on_the_structures_mesh": -0.81, "parting_C7–H8_Å": 2.08, "forming_H8–O14_Å": 0.98, "bonded": "C to 3 Pt (×2); C to 1 Pt (×2); O to 2 Pt"}}, "at_the_top": {"bonds_to_the_slab_Å": {"C1–Pt(s)": [1.97, 2.01, 2.07], "C6–Pt(s)": [2.01], "C7–Pt(s)": [2.14], "C13–Pt(s)": [1.98, 1.99, 2.05], "O14–Pt(s)": [2.02, 2.03]}, "own_bonds_Å": {"C1–C2": 1.43, "C2–C4": 1.38, "C4–C6": 1.41, "C6–C7": 1.42, "C7–H8": 1.19, "C7–C9": 1.47, "C9–C11": 1.35, "C11–C13": 1.45}, "bader_charge_e": -0.84, "bader_charges_e": {"C1": -0.22, "C2": 0.01, "C4": 0.02, "C6": -0.09, "C7": -0.15, "C9": -0.0, "C11": 0.01, "C13": -0.21, "O14": -0.73}, "work_function_eV": {"clean": 5.95, "with_it": 4.87}, "d_band_centre_of_the_bonded_atoms_when_clean_eV": -2.18, "largest_move_of_a_slab_atom_Å": 0.26, "wavenumbers_cm-1": "225i 106 132 218 230 318 339 356 369 383 409 431 456 472 518 556 595 646 715 719 741 782 868 882 913 970 1060 1093 1108 1124 1129 1213 1306 1338 1393 1419 1507 1677 3058 3067 3091 3096", "structure_Å": "C1 0.00 0.00 1.22; C2 -0.22 -0.05 2.63; H3 0.32 -0.77 3.25; C4 -1.19 0.81 3.09; H5 -1.50 0.84 4.14; C6 -1.79 1.63 2.12; C7 -2.97 2.42 2.19; H8 -2.77 3.59 2.06; C9 -4.04 2.18 3.17; H10 -3.82 2.02 4.23; C11 -5.31 2.18 2.68; H12 -6.20 2.05 3.29; C13 -5.42 2.28 1.24; O14 -2.51 4.97 1.50; Pt(s) -0.73 -1.48 0.08; Pt(s) -1.07 1.48 0.25; Pt(s) 1.61 0.28 0.12; Pt(s) -3.68 2.43 0.18; Pt(s) -6.27 3.68 0.12; Pt(s) -5.97 0.76 0.09; Pt(s) -3.91 5.36 0.09; Pt(s) -1.27 4.33 0.02"}}, "run_times": ["a search for a fragment's poses with the learned potential PET-MAD (89 atoms): 1,067 s on 16 vCPUs (AMD EPYC).", "a search for a step's saddles with the learned potential PET-MAD (90 atoms): 478 s on 16 vCPUs (AMD EPYC).", "rev-vdW-DF2 search for a saddle and its ends in our DFT code, with the learned potential PET-MAD choosing the steps (90 atoms): 1,226 s on 16 vCPUs (AMD EPYC).", "rev-vdW-DF2 relaxation of a slab in our DFT code (76 atoms): 85 s on 16 vCPUs (Intel Xeon).", "rev-vdW-DF2 single point on a slab in our DFT code, with a search for lower electronic states, 3 runs (76 to 90 atoms): 26 to 575 s each on 16 vCPUs (AMD EPYC).", "r²SCAN+rVV10 single point on a slab in our DFT code, with a search for lower electronic states, 2 runs (76 to 90 atoms): 201 to 666 s each on 16 vCPUs (AMD EPYC, Intel Xeon).", "optB88-vdW single point on a slab in our DFT code, with a search for lower electronic states, 2 runs (76 to 90 atoms): 106 to 402 s each on 16 vCPUs (AMD EPYC, Intel Xeon).", "RPBE single point on a slab in our DFT code, with a search for lower electronic states, 2 runs (76 to 90 atoms): 76 to 88 s each on 16 vCPUs (AMD EPYC, Intel Xeon).", "searches for saddles and their ends with a learned potential, and not DFT (90 atoms): 16 s on one shared H100.", "rev-vdW-DF2 force constants of an adsorbate by finite differences in our DFT code, 3 runs (90 atoms): 740 to 1,386 s each on 16 vCPUs (AMD EPYC, Intel Xeon)."]}